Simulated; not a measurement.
{"formula": "NdFeSi", "space_group": "P4/nmm", "property": "optical response and colour of a metal", "method": {"name": "r²SCAN", "program": "our DFT code", "known_error": "In our tests on 21 metals, its reflectance near 633 nm missed the measured one by 4 percentage points in the median, but by 19 to 28 in copper, TiN and AuAl₂, and in an earlier test by 38 in VN."}, "notes": ["The spectrum is that of independent particles, without local fields or spin–orbit coupling. The free electrons' damping isn't calculated, but taken as 0.1 eV. The transitions between bands are smeared by 0.1 eV, and their lifetimes, which would smooth peaks and dips, are left out.", "A reflectance is a flat surface's at normal incidence, and the colour is that of its mirror reflection in daylight. They and ε are means over polarisations. The film is free-standing and has that mean ε, and the sunlight is AM1.5G. The sphere is far smaller than the wavelength, and a value for a range is a mean over photon energy.", "These are the figures of the magnetic order that is given, and can change much with that order. The plasma energy and colour can be far off if the moments are false. Its magnetic order, with its orbitals, has less symmetry than the structure, and so adds to any difference between polarisations. Domains, or warmth, would average that part out. The 4f electrons of Nd are held in the core, so every transition from or to them is missing.", "The lowest plasmon is taken as the first energy at which ε₁ rises through zero with an ε₂ under 2, or under 5 if that zero is sharp. The strongest peak of energy loss can lie far higher. Over 8 eV ε₁ often grazes zero, so the plasmon can be many eV wide, and another zero could have counted. Its energy hasn't been tested against measurement.", "The remaining notes are on the crystal's structure and ground state.", "Nd is calculated as trivalent, with its 4f electrons held in the core, so their moment and levels are left out. Its PAW file is pslibrary's, regenerated with an added f projector that was set by agreement with VASP.", "r²SCAN puts the magnetic metals Cr, Fe and Co too low in energy beside many of their compounds, so one that has been made can seem unstable, most of all where that element is among its competing phases.", "r²SCAN can give a metal moments that are too large, or that the real one lacks, and can choose the wrong order."], "caution": "The crystal's structure or ground state is in some doubt; see the notes after the results.", "values": {"unscreened_plasma_energy_of_free_electrons_eV": 2.04, "polarisation_of_plasmon_and_onset": "along c", "lowest_plasmon_eV": 15.28, "interband_onset_eV": null, "reflectance_percent": {"450 nm": 42, "550 nm": 42, "633 nm": 47, "650 nm": 48}, "permittivity_at_633_nm": {"ε1": 0.5, "ε2": 14}, "interband_ε2": {"0.5 eV": 73, "0.75 eV": 37, "1 eV": 26, "1.25 eV": 22, "1.5 eV": 19, "2 eV": 14, "3 eV": 10, "5 eV": 9.4}, "colour_CIELAB": {"L*": 72, "a*": 2, "b*": 2, "C*": 3}, "sunlight_absorbed_by_an_opaque_piece_percent": 49, "daylight_through_a_10_nm_film_percent": 35, "width_of_hyperbolic_range_eV": null, "absorption_of_a_small_sphere_in_water_um2_per_um3": {"400 to 700 nm": 18, "700 to 1350 nm": 6.9}, "mean_interband_ε2_from_800_to_2500_nm": 32}, "structure": {"origin_choice": 2, "cell": {"a": 4.155, "c": 6.837}, "sites": [["Nd", "2c", 0.25, 0.25, 0.3228], ["Fe", "2a", 0.75, 0.25, 0], ["Si", "2c", 0.25, 0.25, 0.8178]], "relaxed_in": "r²SCAN", "starting_structure": "a calculated one from the Materials Project"}, "ground_state": {"method": "r²SCAN", "program": "our DFT code", "energy_above_hull_meV_per_atom": 67, "magnetic_order_without_4f_moments": "antiferromagnetic"}, "notes_on_the_results": {"notes": ["The free electrons' plasma energy is 2.04 eV (1.9 across c and 2.3 along c). The plasmon is given for light polarised along c, where the crystal conducts best. That polarisation's ε₁ first rises through zero at 0.19 eV, but with an ε₂ of 170 that is too damped to count as a plasmon. The lowest zero that is sharp, or has little loss, is the plasmon at 15.28 eV.", "For light polarised along c, the ε₂ of the transitions between bands is already over 1 at 0.3 eV, the lowest energy that is looked at, so no onset is given. A clear window, in which it stays under 1 just above the plasmon, is looked for only where the plasmon lies under 5 eV.", "At 633 nm, by axis, ε is 0.02 + 15i across c and 1.4 + 11i along c. Depending on the polarisation, the reflectance runs from 42 to 53%, a contrast of 10 points by the unrounded values.", "The absorption of a small sphere of it in water has no strong, clear peak between 0.5 and 5 eV, but rises to 48 μm² per μm³ by 5 eV. The sphere's plasmon needs ε₁ near −3.5 and a small ε₂.", "From 0.72 eV to 2.75 eV, ε₁ is negative for one polarisation and positive for another, and that is the widest of several such stretches. But to count as hyperbolic it has to be larger in size than ε₂ in both, and no such range is 0.05 eV wide. Within that stretch it comes nearest at 0.92 eV, where ε is 1.6 + 27i across c and −14 + 26i along c.", "The order of its spins splits polarisations that the structure makes alike, so its contrast between polarisations and any hyperbolic range may owe something to that order, and aren't given as values.", "The remaining notes are on the crystal's structure and ground state.", "Learned potentials relaxed some other structures of this formula and put them higher, and DFT didn't calculate them, so one may still be lower.", "In its magnetic order, a distortion strains the crystal by up to 0.7%, which is averaged out in the structure that is given."]}, "run_times": {"this_property": ["Our DFT code, r²SCAN single point with independent-particle optics (12 atoms, 360 k-points, 109 empty bands, spin-polarised): 34 min on 16 vCPUs (AMD EPYC)."]}}